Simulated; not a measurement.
{"formula": "Tl3Pu2O7", "space_group": "Cmmm", "property": "electric field gradients and quadrupole couplings", "method": {"name": "r²SCAN+rVV10", "program": "dft", "known_error": "In our tests on 74 crystals, none a known magnet or with a U, 83 quadrupole couplings lay typically 10% from the measured ones, but small ones can be far off, and in four salts with nearly degenerate d orbitals Fe's Mössbauer splittings were mostly 1.6 to 3 times too large."}, "notes": ["The gradients are for atoms at rest. Vzz is the tensor's principal value of largest size. A coupling is the size of eQVzz/h, for the isotope's tabulated quadrupole moment Q (Stone, IAEA, INDC(NDS)-0833, 2021). A site's number counts its element's sites in the structure's order.", "Spin–orbit coupling is left out, which can move the gradients at and beside Tl and Pu. In our tests it moved some heavy elements' by next to nothing, and Bi's in Bi₂Se₃ by over half.", "We haven't compared a gradient at Tl1 and Tl2 with measurement, so the known error doesn't cover it.", "The gradients are those of the magnetic state, whose order, uneven filling of the orbitals or slight distortion can give a site a gradient or an asymmetry that the structure's symmetry forbids. Where it makes a site's atoms differ, the largest is given. An NQR line leaves out the hyperfine field of that order, which would split it.", "The remaining notes are on the crystal's structure and ground state.", "A partly filled 5f shell has several states in r²SCAN, and a calculation can end in one that is up to 0.1 eV per atom above the lowest, with another gap and another ranking of the magnetic orders.", "r²SCAN+rVV10 can give a metal moments that are too large, or that the real one lacks, and can choose the wrong order."], "caution": "Some of these results are doubtful; see the notes after them.", "structure": {"cell": {"a": 4.342, "b": 21.432, "c": 4.316}, "sites": [["Tl", "2a", 0, 0, 0], ["Tl", "4i", 0, 0.1885, 0], ["Pu", "4j", 0, 0.4022, 0.5], ["O", "2c", 0.5, 0, 0.5], ["O", "4i", 0, 0.402, 0], ["O", "4j", 0, 0.0977, 0.5], ["O", "4j", 0, 0.3144, 0.5]], "relaxed_in": "r²SCAN+rVV10", "starting_structure": "a calculated one from the Alexandria database"}, "values": {"sites": {"Tl1": {"Vzz_1e21_V_per_m2": -1.83, "asymmetry": 0.39}, "Tl2": {"Vzz_1e21_V_per_m2": -2.15, "asymmetry": 0.74}, "Pu": {"Vzz_1e21_V_per_m2": null}, "O1": {"Vzz_1e21_V_per_m2": 6.01, "asymmetry": 0.06, "Vzz_axis": "along b (towards a neighbouring Pu)", "isotope": "17O", "quadrupole_coupling_size_MHz": 3.72, "highest_NQR_line_MHz": 1.11}, "O2": {"Vzz_1e21_V_per_m2": -3.66, "asymmetry": 0.43, "Vzz_axis": "along b", "isotope": "17O", "quadrupole_coupling_size_MHz": 2.27, "highest_NQR_line_MHz": 0.658}, "O3": {"Vzz_1e21_V_per_m2": -3.47, "asymmetry": 0.2, "Vzz_axis": "along b", "isotope": "17O", "quadrupole_coupling_size_MHz": 2.15, "highest_NQR_line_MHz": 0.639}, "O4": {"Vzz_1e21_V_per_m2": 2.72, "asymmetry": 0.11, "Vzz_axis": "along b (towards a neighbouring Pu)", "isotope": "17O", "quadrupole_coupling_size_MHz": 1.68, "highest_NQR_line_MHz": 0.504}}}, "ground_state": {"method": "r²SCAN+rVV10", "program": "dft", "energy_above_hull_meV_per_atom": 156, "magnetic_order": "antiferromagnetic"}, "notes_on_the_results": {"notes": ["In 10²¹ V/m², Vzz comes out as +34.8 (asymmetry 0.01) at Pu. That isn't given as a value, since the f shell may be partly filled, and this calculation can't be relied on for which of its orbitals are filled.", "By Löwdin's projections, O1's p orbital along the axis of Vzz holds 1.44 electrons, and the two across it 1.61 each on average; O2's p orbital along the axis of Vzz holds 1.66 electrons, and the two across it 1.54 each on average; O3's p orbital along the axis of Vzz holds 1.65 electrons, and the two across it 1.55 each on average. These counts move charge from anions to cations, so they compare only between sites with like neighbours, and to about 0.03 electron. In our tests an imbalance of under 0.2 electron followed the gradient poorly.", "At Tl1 and Tl2, a coarser mesh of k-points may change the gradient by up to a quarter, or by 0.04 × 10²¹ V/m² where it is small.", "The remaining notes are on the crystal's structure and ground state.", "The crystal's strongest bonds, judged by their lengths, formed layers before its relaxation, and now form a three-dimensional network.", "The ground state's moments on plutonium are the spins alone, without the orbital moments that spin–orbit coupling brings. The real moments on plutonium, and their order, may be quite different, or they may vanish.", "r²SCAN puts the filled 5f levels of plutonium too high and the empty ones too low, which can close a gap. Such salts are usually insulators, so the real crystal may well have a gap."]}, "run_times": {"this_property": ["r²SCAN+rVV10 single point with electric field gradients, 2 runs (12 atoms, spin-polarised): 89 s (480 k-points) and 3.7 min (900 k-points) on 16 vCPUs (Intel Xeon).", "r²SCAN+rVV10 single point (12 atoms, 480 k-points, spin-polarised): 2.0 min on 16 vCPUs (Intel Xeon).", "Together these used 1.9 vCPU-hours."]}}